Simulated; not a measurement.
{"formula": "Ta2NiB3", "space_group": "Fmmm", "property": "plasma frequency and Fermi velocity", "method": {"name": "r²SCAN", "program": "The DFT code and BoltzTraP2 26.3.1", "known_error": "In our tests on 28 metals, its plasma frequencies missed the measured ones by 13% in the median and were mostly too high, most of all in the magnets Fe and FeSn, at 1.7 and 2.6 times the measured."}, "notes": ["BoltzTraP2 interpolated the bands from 5267 irreducible k-points. The sums over the Fermi surface are at 300 K, without spin–orbit coupling. The plasma frequency is Drude's, unscreened. All electrons are taken to have one mean free path λ, which isn't calculated. Correlations that make electrons heavier are left out."], "values": {"plasma_frequency_eV": 3.25, "rms_fermi_velocity_1e5_m_per_s": 5.21, "resistivity_times_mean_free_path_1e-16_ohm_m2": 25.3, "lowest_plasma_frequency_eV": 2.94, "highest_plasma_frequency_eV": 3.63, "resistivity_times_mean_free_path_along_best_axis_1e-16_ohm_m2": 21.3, "resistivity_times_mean_free_path_along_worst_axis_1e-16_ohm_m2": 28.9}, "structure": {"cell": {"a": 6.531, "b": 6.646, "c": 11.293}, "sites": [["Ta", "8f", 0.25, 0.25, 0.25], ["Ta", "8h", 0, 0.2427, 0], ["Ni", "8i", 0, 0, 0.3325], ["B", "8i", 0, 0, 0.1579], ["B", "16n", 0.237, 0, 0.0793]], "relaxed_in": "r²SCAN", "starting_structure": "a calculated one from the Alexandria database"}, "ground_state": {"method": "r²SCAN", "program": "dft", "energy_above_hull_meV_per_atom": 71, "magnetic_order": "none"}, "notes_on_the_results": {"notes": ["The plasma frequency is 3.63 eV along b, 3.15 along c and 2.94 along a, with a root mean square of 3.25. On their own k-mesh, these sums have 0.15 states per eV and atom at the Fermi level.", "The resistivity times λ is 21.3 × 10⁻¹⁶ Ω m² along b, 27.0 along c and 28.9 along a, with a harmonic mean of 25.3."]}, "run_times": {"this_property": ["r²SCAN single point with band energies, 13 runs (12 atoms, 360 k-points): from 9 s (bands at 110 k-points) to 34 s (bands at 320 k-points) on 16 vCPUs, summing to 4.1 min.", "BoltzTraP2, band interpolation and Boltzmann transport, 4 runs (12 atoms, 4 bands): from 5 s (258 irreducible k-points) to 18 s (1,875 irreducible k-points) on 4 vCPUs (Intel Xeon), summing to 35 s.", "BoltzTraP2, band interpolation and Boltzmann transport (12 atoms, 4 bands, 5,267 irreducible k-points): 95 s on 32 vCPUs (AMD EPYC).", "Together these used 2.0 vCPU-hours."]}}